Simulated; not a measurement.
{"formula": "Tl2MnCl2F2", "space_group": "I4/mmm", "property": "effective masses", "method": {"name": "r²SCAN+U+rVV10 without spin–orbit coupling or phonons, as the bare bands' conductivity masses, averaged over each edge's carriers at 300 K", "program": "The DFT code and BoltzTraP2 26.3.1", "known_error": "We have no test on magnets, whose masses depend strongly on the functional and the U."}, "notes": ["A carrier's mass is the harmonic mean over directions.", "The distance to the next band is the least at one k-point, among the states within 0.1 eV of the edge.", "The masses are averaged over magnetic domains.", "Spin–orbit coupling on its heavy atoms can change the masses markedly.", "The moments are held in their order, which a real crystal may have lost at 300 K. Another order, even of nearly the same energy, can halve or double a heavy mass.", "These masses can depend strongly on the U, and with the same U two codes differed by a quarter in one of our tests. Real carriers in such a crystal may hop as small polarons, which are left out.", "The remaining notes are on the crystal's structure and ground state.", "In our tests on five chlorides and bromides, the gap in r²SCAN with a U was up to 1.5 eV too narrow. We have tested no fluoride, whose gap may be several eV too narrow.", "With spin–orbit coupling a gap in r²SCAN+U+rVV10 is usually too narrow, so it needn't be nearer the real one than the gap without.", "r²SCAN+U+rVV10 can choose the wrong magnetic order, or give one to a crystal that really has none."], "values": {"electron_mass_mₑ": 0.54, "electron_masses_by_direction_mₑ": {"in the ab plane": 0.48, "along c": 0.73}, "electron_density_of_states_mass_mₑ": 1.1, "effective_density_of_conduction_states_at_300_K_per_cm3": 3e+19, "distance_to_the_next_conduction_band_of_its_spin_eV": 0.17, "hole_mass_mₑ": 0.82, "hole_masses_by_direction_mₑ": {"in the ab plane": 0.58, "along c": 4.6}, "hole_density_of_states_mass_mₑ": 1.7, "effective_density_of_valence_states_at_300_K_per_cm3": 5.7e+19, "distance_to_the_next_valence_band_of_its_spin_eV": 0.0}, "structure": {"cell": {"a": 4.37, "c": 15.586}, "sites": [["Tl", "4e", 0, 0, 0.3699], ["Mn", "2a", 0, 0, 0], ["Cl", "4e", 0, 0, 0.1625], ["F", "4c", 0, 0.5, 0]], "relaxed_in": "r²SCAN+U+rVV10 (U = 1.7 eV on Mn)", "starting_structure": "a calculated one from the Alexandria database"}, "ground_state": {"method": "r²SCAN+U+rVV10", "program": "dft", "energy_above_hull_meV_per_atom": 28, "magnetic_order": "antiferromagnetic"}, "notes_on_the_results": {"notes": ["The magnetic cell is twice as large as the crystal's primitive cell. That folds the bands, so the next band can be the same one, brought from another wavevector."]}, "run_times": {"this_property": ["r²SCAN+U+rVV10 single point with band energies, 7 runs (14 atoms, 144 k-points, spin-polarised): from 13 s (bands at 1 k-point) to 53 s (bands at 320 k-points) on 16 vCPUs (Intel Xeon), summing to 3.6 min.", "BoltzTraP2, band interpolation and Boltzmann transport (14 atoms, 12 bands, 691 irreducible k-points): 18 s on 4 vCPUs (Intel Xeon).", "Together these used 59 vCPU-minutes."]}}